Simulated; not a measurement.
{"step": "cyclo[CH(SiH2)CHCHCHCH]* → cyclo[CH(SiH)CHCHCHCH]* + H*", "face": "tetragonal MoSi₂(110)", "about": "Part of a network of reactions for the thermal atomic layer deposition of MoSi2 on itself. The slab was cut from the crystal at rev-vdW-DF2's lattice (a = 3.215, c = 7.867 Å), and is 6.8 Å thick, with its lowest 50% of atoms held and Mo and Si outermost. In rev-vdW-DF2 its surface energy is 8% above that of the lowest face that was tried, (112), at chemical potentials midway between those of the film's equilibria with its two neighbouring solids. In rev-vdW-DF2's tests of this slab with Cl, CO and an adatom, a finer k-mesh than the energies' moved an energy of adsorption by up to 0.005 eV (0.2%), a wider cell (where the site was the same) by 0.007 eV (0.3%), and more held layers by 0.04 eV (2.1%), where the percentages are of those energies' mean size. The film is taken to be this form of the crystal, though it may grow in another, or be amorphous.", "method": "Plane-wave PAW DFT in our DFT code. rev-vdW-DF2 made the structures and vibrations, from starts that learned potentials proposed, and r²SCAN+rVV10, optB88-vdW and RPBE are single points on those structures. optB88-vdW is close kin to rev-vdW-DF2, so their agreement shows little, and RPBE has no dispersion, so it binds large fragments too weakly. A star marks what is adsorbed. Each fragment is alone in its cell on a clean face, where a film that grows is crowded and rough. Energies are electronic, with no zero-point energy unless they say so. The slab is Mo28Si56, with its lowest 42 atoms held, in a cell of 1.25 nm² by 25 Å, with a dipole correction. Its k-mesh is 2×2 shifted for structures and 3×3 for energies, which are extrapolated from a Gaussian smearing of 0.2 eV. Each energy had a search for lower electronic states. rev-vdW-DF2's also tested for a magnet, and the other methods have spin only where it found one. Wavenumbers are with the slab held still, so by the reduced mass the stretch of a bond to one of its atoms is too low, by up to about half where that atom is much the lighter. Reactants and products are each at their lowest found, and apart, from runs that aren't among those timed here. Atoms count as bonded within 1.22 times the sum of their covalent radii plus 0.1 Å, and hollows of different stacking aren't told apart.", "search": "The learned potential PET-MAD began 18 scans and 40 guesses with the bonds half made, and refined the lowest, which it also tried at 24 other places. Another learned potential climbed from 32 copies of the lowest tops. DFT tried 4 of the lowest paths, and a lower one may exist. Moves between sites and conformers are taken to be faster than the step. One calculator jumped between all these structures, which is the likely cause of any warning on its trajectory's energy.", "known_errors": ["Against 15 barriers of small molecules on Ru, Rh, Ir and NiAl, derived from measurements (three are those of functionals that match molecular beams, one of them RPBE), the mean absolute error was 0.41 eV (46% of the mean size) in rev-vdW-DF2, 0.50 (55%) in r²SCAN+rVV10, 0.35 (39%) in optB88-vdW and 0.16 (18%) in RPBE. On average rev-vdW-DF2 put the 7 from the gas 0.56 eV (77%) too low, the 5 splittings on the surface 0.29 eV (31%) too low and the 3 recombinations 0.28 eV (22%) too high. In rev-vdW-DF2, 29 differences between them of over 0.2 eV (0.87 on average) were 58% off, and 86% had the right sign. So rev-vdW-DF2 missed our pass mark (0.2 eV and 25%, with differences under 50% off and 85% right in sign). RPBE met it. Trends between faces are barely tested. No measured case had a halogen, a precursor or a large ligand, or was on Mo or a silicide.", "A random 162 steps were searched again on PET-MAD alone, about three times as hard and from another seed. In rev-vdW-DF2 its top was over 0.1 eV lower (about 14% of a typical barrier) in 24, and that much higher in 11. Only 10 of the lower ones were converged saddles that lead to the products, and those were at most 0.5 eV lower.", "As a test of the program alone, VASP made r²SCAN+rVV10 single points on the same structures for 1099 steps of smaller fragments without spin. Its barriers differed from our DFT code's by a mean 0.004 eV (0.6% of their mean size), and by at most 0.03."], "outcome": "The top is a saddle that was converged on DFT's forces, with a negative curvature along its mode. DFT relaxations from its two sides gave the structures before and after it. Those could stop at 0.05 eV/Å, so either may be a shelf and no true minimum.", "top_above_the_reactants_eV": {"rev-vdW-DF2": 0.26, "r²SCAN+rVV10": 0.3, "optB88-vdW": 0.28, "RPBE": 0.26, "range": "0.04 eV, 15% of their mean size (0.04 eV without RPBE)"}, "reaction_energy_eV": {"rev-vdW-DF2": 0.14, "r²SCAN+rVV10": 0.21, "optB88-vdW": 0.12, "RPBE": 0.17, "range": "0.09 eV, 56% of their mean size (0.09 eV without RPBE)", "signs": "agree"}, "rates": {"about": "By transition-state theory, at kT/h over the highest in free energy of the top and the two sides, with no tunnelling, diffusion or count of equivalent paths. Where two fragments meet, a constant is per site, and is to be multiplied by both coverages. The adsorbate's atoms vibrate harmonically on a rigid slab, with imaginary modes and those under 50 cm⁻¹ raised to that, which understates the entropy of what is loosely bound.", "°C": [200, 300, 400], "forward": {"rev-vdW-DF2_zero_point_change_to_the_top_eV": -0.07, "rev-vdW-DF2_prefactor_over_the_top_at_300_°C_per_s": "1.3e+13", "log10_rate_constant_per_s": {"rev-vdW-DF2": [11.1, 11.5, 11.8], "r²SCAN+rVV10": [10.6, 11.1, 11.5], "optB88-vdW": [10.8, 11.3, 11.6], "RPBE": [11.1, 11.5, 11.8], "range": [0.5, 0.4, 0.3], "range_without_RPBE": [0.5, 0.4, 0.3]}}, "backward": {"rev-vdW-DF2_zero_point_change_to_the_top_eV": 0.0, "rev-vdW-DF2_prefactor_over_the_top_at_300_°C_per_s": "4.0e+12", "log10_rate_constant_per_s": {"rev-vdW-DF2": [11.4, 11.6, 11.8], "r²SCAN+rVV10": [11.7, 11.8, 12.0], "optB88-vdW": [10.9, 11.2, 11.4], "RPBE": [11.7, 11.8, 12.0], "range": [0.8, 0.6, 0.6], "range_without_RPBE": [0.8, 0.6, 0.6]}}}, "in_rev-vdW-DF2": {"apart": {"cyclo[CH(SiH2)CHCHCHCH]*": "Si to 1 Mo and 2 Si; H to 1 Mo; C to 1 Mo (×2); C to 1 Si (×2)", "H*": "H to 1 Mo", "cyclo[CH(SiH)CHCHCHCH]*": "Si to 1 Mo and 1 Si; C to 1 Si (×2); C to 1 Mo (×2)"}, "along_the_path": {"before": {"eV_against_the_top_on_the_structures_mesh": -0.27, "parting_Si1–H2_Å": 1.66, "bonded": "Si to 1 Mo and 2 Si; H to 1 Mo; C to 1 Si (×2); C to 1 Mo (×2)"}, "top": {"eV_against_the_top_on_the_structures_mesh": 0.0, "parting_Si1–H2_Å": 2.57, "bonded": "Si to 1 Mo and 2 Si; H to 1 Mo; C to 1 Si (×2); C to 1 Mo (×2)"}, "after": {"eV_against_the_top_on_the_structures_mesh": 0.0, "parting_Si1–H2_Å": 2.7, "bonded": "Si to 1 Mo and 2 Si; H to 1 Mo and 1 Si; C to 1 Si (×2); C to 1 Mo (×2)"}}, "at_the_top": {"bonds_to_the_slab_Å": {"Si1–Si(s)": [2.42, 2.9], "Si1–Mo(s)": [2.48], "H2–Mo(s)": [1.78], "C6–Si(s)": [1.96], "C8–Si(s)": [1.97], "C10–Mo(s)": [2.35], "C12–Mo(s)": [2.41]}, "own_bonds_Å": {"Si1–H3": 1.5, "Si1–C4": 1.95, "C4–C6": 1.54, "C6–C8": 1.55, "C8–C10": 1.51, "C4–C12": 1.52, "C10–C12": 1.41}, "bader_charge_e": -1.65, "bader_charges_e": {"Si1": 1.27, "C4": -0.58, "C6": -0.56, "C8": -0.55, "C10": -0.19, "C12": -0.15}, "work_function_eV": {"clean": 4.45, "with_it": 4.17}, "d_band_centre_of_the_bonded_atoms_when_clean_eV": -0.11, "largest_move_of_a_slab_atom_Å": 0.24, "wavenumbers_cm-1": "210i 127 160 177 249 272 326 369 419 426 452 486 594 625 717 727 767 774 869 887 901 937 967 985 1012 1051 1077 1129 1181 1195 1270 1354 1592 2084 2858 2902 2930 3049 3079", "structure_Å": "Si1 0.00 0.00 1.96; H2 1.40 2.07 1.34; H3 0.73 -0.74 3.04; C4 -1.76 0.51 2.63; H5 -1.66 0.62 3.73; C6 -2.25 1.81 1.97; H7 -1.82 2.72 2.44; C8 -3.80 1.78 1.98; H9 -4.26 2.42 2.76; C10 -4.11 0.31 2.12; H11 -5.09 -0.04 2.45; C12 -2.91 -0.42 2.31; H13 -2.92 -1.44 2.71; Si(s) 1.66 -1.31 -0.03; Si(s) -0.99 -0.94 -0.04; Mo(s) 0.81 1.16 -0.08; Si(s) -1.72 1.75 0.09; Si(s) -4.44 2.26 0.18; Mo(s) -3.54 -0.50 -0.01"}}, "run_times": ["a search for a fragment's poses with the learned potential PET-MAD (97 atoms): 1,282 s on 16 vCPUs (Intel Xeon).", "a search for a step's saddles with the learned potential PET-MAD (97 atoms): 646 s on 16 vCPUs (AMD EPYC).", "rev-vdW-DF2 search for a saddle and its ends in our DFT code, with the learned potential PET-MAD choosing the steps, 2 runs (97 atoms): 786 to 884 s each on 16 vCPUs (Intel Xeon).", "rev-vdW-DF2 relaxation of a slab in our DFT code (84 atoms): 23 s on 16 vCPUs (AMD EPYC).", "rev-vdW-DF2 single point on a slab in our DFT code, with a search for lower electronic states, 3 runs (84 to 97 atoms): 23 to 749 s each on 16 vCPUs (AMD EPYC, Intel Xeon).", "r²SCAN+rVV10 single point on a slab in our DFT code, with a search for lower electronic states, 2 runs (84 to 97 atoms): 89 to 324 s each on 16 vCPUs (AMD EPYC, Intel Xeon).", "optB88-vdW single point on a slab in our DFT code, with a search for lower electronic states, 2 runs (84 to 97 atoms): 34 to 52 s each on 16 vCPUs (AMD EPYC).", "RPBE single point on a slab in our DFT code, with a search for lower electronic states, 2 runs (84 to 97 atoms): 37 to 134 s each on 16 vCPUs (AMD EPYC, Intel Xeon).", "searches for saddles and their ends with a learned potential, and not DFT (97 atoms): 20 s on one shared H100.", "rev-vdW-DF2 force constants of an adsorbate by finite differences in our DFT code, 3 runs (97 atoms): 451 to 681 s each on 16 vCPUs (AMD EPYC, Intel Xeon)."]}